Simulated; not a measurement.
{"formula": "Sc6MoO12", "space_group": "R-3", "property": "point defect", "of": {"defect": "interstitial H"}, "method": {"name": "r²SCAN supercell at one k-point, searched from several starting structures in PBEsol, corrected for its size, and set against HSE06's band edges", "program": "VASP 6.6.1, with our DFT code for the band edges and the permittivity, and pydefect 0.10.1 for the correction", "known_error": "Hydrogen's levels were 0.07 eV from measured ones on average in eight semiconductors, though in wide gaps it came out deep where a shallow state is also seen; formation energies were 0.5 eV off for Schottky and Frenkel pairs, nearly all in halides, and a like calculation of neutral oxygen vacancies was 0.8 eV off."}, "notes": ["Charges from +1 to −1 were calculated, in a supercell of 114 atoms whose images lie 11.0 Å apart. There, at one mean-value k-point, away from Γ, VASP relaxed twelve defect structures with PBEsol, and then, with r²SCAN, the best at each charge that the defect held. A relaxation stops, often at its first step in the second functional, once it is predicted to gain under 4 meV more in the first or 8 meV in the second, and that gain is counted. One that runs out of steps may have up to 50 meV left. The size correction (after Kumagai and Oba) uses a static permittivity of 26 to 48 by axis.", "Only its likeliest places were calculated, so a lower one may have been missed. Only the nearest neighbours are listed, so longer bonds may be left out. In such a compound of Mo, HSE06's gap may be too wide as well as too narrow, and the levels' depths err with it. The edges' error also passes into the formation energies of charged states, and of those with a shallow or localised carrier.", "The remaining notes are on the crystal's structure and ground state.", "The gap in r²SCAN is typically 20 to 30% too narrow, by our tests."], "caution": "Some of these results are doubtful; see the notes after them.", "values": {"host_band_gap_eV": 3.8, "stable_charges": [1], "further_charges_may_be_stable": true, "transition_levels": [], "formation_energy_with_fermi_level_at_valence_band_top_eV": {"+1": -2.1}, "formation_energy_with_fermi_level_in_mid_gap_eV": -0.2, "growth_for_these_energies": {"favours_the_defect": "most", "chemical_potentials_from_elements_at_0_K_eV": {"H": -0.71}, "in_equilibrium_with": ["H₂ gas at 1000 K and 1 bar"]}}, "structure": {"cell": {"a": 9.228, "c": 8.729}, "sites": [["Sc", "18f", 0.0336, 0.2504, 0.6391], ["Mo", "3a", 0, 0, 0], ["O", "18f", 0.0251, 0.185, 0.8798], ["O", "18f", 0.0245, 0.217, 0.3946]], "relaxed_in": "r²SCAN", "starting_structure": "a calculated one from the Alexandria database"}, "ground_state": {"method": "r²SCAN", "program": "our DFT code", "energy_above_hull_meV_per_atom": 9, "magnetic_order": "none"}, "notes_on_the_results": {"notes": ["Aligned by the mean electrostatic potential, HSE06's valence-band top lies 0.66 eV below r²SCAN's, and its conduction-band bottom 0.33 eV above r²SCAN's, whose gap is 2.81 eV with the supercell's settings. Unless it is said below, a deep level stays put while those edges move, so its depth changes by that edge's shift.", "It isn't known whether the defect can turn negative.", "At a charge of +1, it has 1 O at 0.98 Å. At a charge of 0 the defect has the localised electron. 70% of its orbital is on one Mo. The Mo's 6 bonds to O, of 1.80 to 2.16 Å, change by between −0.01 and +0.08 Å.", "At a charge of −1 it or the atoms near it can rearrange, but the best such structure that was found misses being stable by 0.58 eV where it comes nearest: it has 1 Mo at 1.65 Å.", "The following capture's numbers are only for information, and aren't settled, since the energy of one of its two charges isn't. At a charge of 0 the defect can capture a hole from the valence-band top, which frees 2.96 eV. The atoms then move, by 1.7 amu^½ Å in mass-weighted distance, and give 0.86 eV to phonons, so the emission peaks at 2.10 eV. Of that relaxation, 0.29 eV is the correction for the cell's size, mostly for the ions' polarisation beyond it. The motion and its forces are only those within the cell. By the forces that set off that motion, the phonons' mean energy is 76 meV, and so the Huang–Rhys factor is 11. That makes the band 0.60 eV wide at half its height in the cold, and 0.63 eV at 300 K. The two states' parabolas cross 1.3 eV up, which is the classical barrier to capture without light. Any error in HSE06's gap passes into these energies.", "An electron traps itself beside it by 0.84 eV, and in the perfect crystal by 0.73 eV, so the defect hardly binds it, and the energy and levels at a charge of 0 aren't counted.", "These numbers aren't settled, and are only for information. With the Fermi level at the valence-band top, the formation energy came out at 0.86 eV at a charge of 0 and 5.24 eV at −1. A localised carrier's energy is from an orbital of the distorted cell without it, and moves with its band edge from r²SCAN to HSE06. Counted from the valence-band top, the runs put the level (+1/0) at 2.96 eV.", "H₂ is taken as no richer than at 1000 K and 1 bar, and all else is at 0 K. Steam and hydrogen's other gaseous compounds are counted only as solids at 0 K, so in a crystal that hydrogen reduces easily the true formation energy is higher. With the Fermi level less than 2.10 eV above the valence-band top its energy is below zero, so it would form until it had pushed the Fermi level back."]}, "run_times": {"this_property": ["Our DFT code, r²SCAN single point (19 atoms, 54 k-points): 12 s on 4 vCPUs (Intel Xeon 6975P-C).", "Our DFT code, HSE06 single point with band energies (19 atoms, 54 k-points, bands at 6 k-points): 1.7 min on 16 vCPUs (AMD EPYC).", "Our DFT code, r²SCAN single point with band energies (19 atoms, 100 k-points, bands at 4 k-points): 14 s on 4 vCPUs (Intel Xeon Platinum 8488C).", "Our DFT code, r²SCAN DFPT Γ-point phonons, permittivity and Born charges with their ground state (19 atoms, 81 k-points, further k-points of its own for the field's response): 41 s on 16 vCPUs (AMD EPYC).", "pydefect, finite-size charge corrections, 16 runs: 2 to 5 s each on 4 vCPUs, summing to 43 s.", "Its runs, timed or not, include those on the perfect crystal, and any on an element, but not those behind its hull of competing phases."]}}